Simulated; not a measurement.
{"formula": "ZrNi6Sn", "space_group": "P4/mmm", "property": "electric field gradients and quadrupole couplings", "method": {"name": "r²SCAN", "program": "our DFT code", "known_error": "In our tests on 74 crystals, 83 quadrupole couplings of various elements lay typically 10% from the measured ones, and within 25% four times in five, though small ones can be far off."}, "notes": ["The gradients are for atoms at rest. Vzz is the tensor's principal value of largest size. A coupling is the size of eQVzz/h, for the isotope's tabulated quadrupole moment Q (Stone, IAEA, INDC(NDS)-0833, 2021). A site's number counts its element's sites in the structure's order.", "Spin–orbit coupling is left out, which can move the gradients at and beside Sn. In our tests it moved some heavy elements' by next to nothing, and Bi's in Bi₂Se₃ by over half."], "caution": "Some of these results are doubtful; see the notes after them.", "structure": {"cell": {"a": 3.714, "c": 7.35}, "sites": [["Zr", "1a", 0, 0, 0], ["Ni", "1c", 0.5, 0.5, 0], ["Ni", "1d", 0.5, 0.5, 0.5], ["Ni", "4i", 0, 0.5, 0.2514], ["Sn", "1b", 0, 0, 0.5]], "relaxed_in": "r²SCAN", "starting_structure": "a guess, made by putting other elements into a known structure and scaling its cell"}, "values": {"sites": {"Zr": {"Vzz_1e21_V_per_m2": 2.27, "asymmetry": 0.0, "isotope": "91Zr", "quadrupole_coupling_size_MHz": 9.65, "highest_NQR_line_MHz": 2.9}, "Ni1": {"Vzz_1e21_V_per_m2": -4.6, "asymmetry": 0.0, "Vzz_axis": "along c", "isotope": "61Ni", "quadrupole_coupling_size_MHz": 18.0, "highest_NQR_line_MHz": 9.01}, "Ni2": {"Vzz_1e21_V_per_m2": -3.49, "asymmetry": 0.0, "Vzz_axis": "along c", "isotope": "61Ni", "quadrupole_coupling_size_MHz": 13.7, "highest_NQR_line_MHz": 6.84}, "Ni3": {"Vzz_1e21_V_per_m2": -3.83, "asymmetry": 0.17, "Vzz_axis": "at right angles to c", "isotope": "61Ni", "quadrupole_coupling_size_MHz": 15.0, "highest_NQR_line_MHz": 7.53}, "Sn": {"Vzz_1e21_V_per_m2": 0.35, "asymmetry": 0.0}}}, "ground_state": {"method": "r²SCAN", "program": "our DFT code", "energy_above_hull_meV_per_atom": 18, "magnetic_order": "none"}, "notes_on_the_results": {"notes": ["By Löwdin's projections, Ni1's d orbitals hold 8.86 electrons, and dxy + dx²−y² − (dxz + dyz)/2 − dz² is −0.05, with z along the axis of Vzz; Ni2's d orbitals hold 8.93 electrons, and dxy + dx²−y² − (dxz + dyz)/2 − dz² is −0.03, with z along the axis of Vzz; Ni3's d orbitals hold 8.91 electrons, and dxy + dx²−y² − (dxz + dyz)/2 − dz² is −0.02, with z along the axis of Vzz. These counts move charge from anions to cations, so they compare only between sites with like neighbours, and to about 0.03 electron. A positive imbalance makes Vzz more positive, but uneven p orbitals, which aren't counted, often outweigh it.", "The gradient at Ni1, Ni2 and Ni3 is less sure than the known error says. In our repeats of gradients over 0.3 × 10²¹ V/m² that passed our other checks, our DFT code's and VASP's sizes differed by over a quarter at 17 of 48 sites of Ni and 12 of 44 of Ir, against 4% of all others.", "At Zr and Sn, a coarser mesh of k-points may change the gradient by up to a quarter, or by 0.04 × 10²¹ V/m² where it is small."]}, "run_times": {"this_property": ["Our DFT code, r²SCAN single point with electric field gradients (8 atoms, 3,872 k-points): 12 s on 16 vCPUs (AMD EPYC).", "Our DFT code, r²SCAN single point with electric field gradients (8 atoms, 1,728 k-points): 43 s on 4 vCPUs (Intel Xeon).", "Our DFT code, r²SCAN single point (8 atoms, 968 k-points): 31 s on 4 vCPUs (Intel Xeon).", "Together these used 8.1 vCPU-minutes."]}}